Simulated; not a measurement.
{"formula": "Sr2MgTeO6", "space_group": "C2/m", "property": "spin–orbit splittings at the band edges", "method": {"name": "r²SCAN with spin–orbit coupling", "program": "dft", "known_error": "In our tests on 11 semiconductors with no atom heavier than tellurium, r²SCAN's split-off energies were typically 5% under the measured ones (in Carrier and Wei, arXiv:cond-mat/0403409), while its gaps are usually too narrow, and its spin splittings have had only one test against measurement (Sakano et al., arXiv:1205.3005)."}, "notes": ["The bands, and so the gap, were made self-consistent with spin–orbit coupling, with no atom moved.", "The crystal has an inversion, which with time reversal keeps every level twofold, so no band's spins are split.", "The remaining notes are on the crystal's structure and ground state.", "The gap in r²SCAN is typically 20 to 30% too narrow, by our tests."], "values": {"r²SCAN_gap_without_the_coupling_eV": 3.53, "r²SCAN_gap_with_the_coupling_eV": 3.54, "valence_top_at": "Γ", "conduction_bottom_at": "Γ", "valence_spin_splitting_meV": 0, "valence_spin_splitting_coefficient_α_eV_Å": 0, "conduction_spin_splitting_meV": 0, "conduction_spin_splitting_coefficient_α_eV_Å": 0}, "structure": {"cell": {"a": 9.693, "b": 5.597, "c": 5.63, "beta": 125.42}, "sites": [["Sr", "4i", 0.2499, 0, 0.7481], ["Mg", "2a", 0, 0, 0], ["Te", "2d", 0, 0.5, 0.5], ["O", "4i", 0.2594, 0, 0.2133], ["O", "8j", 0.024, 0.2584, 0.2842]], "relaxed_in": "r²SCAN", "starting_structure": "a calculated one from the Materials Project"}, "ground_state": {"method": "r²SCAN", "program": "dft", "energy_above_hull_meV_per_atom": 0, "magnetic_order": "none"}, "notes_on_the_results": {"notes": ["Without the coupling, the valence edge at Γ has three levels within 213 meV. With it, the second pair of levels there lies 91 meV lower than the first, and the third 214 meV lower. The closest fit to one threefold level has a split-off energy of 16 meV. That doesn't count as a value, since unrelated levels can fit so small an energy by chance.", "Without the coupling, the conduction edge isn't a threefold level that lies clear of the other bands, so it gets no split-off energy."]}, "run_times": {"this_property": ["r²SCAN+SOC single point with band energies (10 atoms, 4×4×4 k-mesh, with a search for the band edges): 32 s on 16 vCPUs (AMD EPYC)."]}}